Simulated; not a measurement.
{"formula": "Li3NpV2Se6", "space_group": "P-1", "property": "electric field gradients and quadrupole couplings", "method": {"name": "r²SCAN", "program": "dft", "known_error": "In our tests on 74 crystals, none a known magnet or with a U, 83 quadrupole couplings lay typically 10% from the measured ones, but small ones can be far off, and in four salts with nearly degenerate d orbitals Fe's Mössbauer splittings were mostly 1.6 to 3 times too large."}, "notes": ["The gradients are for atoms at rest. Vzz is the tensor's principal value of largest size. A coupling is the size of eQVzz/h, for the isotope's tabulated quadrupole moment Q (Stone, IAEA, INDC(NDS)-0833, 2021). A site's number counts its element's sites in the structure's order.", "Spin–orbit coupling is left out, which can move the gradients at and beside Np. In our tests it moved some heavy elements' by next to nothing, and Bi's in Bi₂Se₃ by over half.", "The gradients are those of the magnetic state, whose order, uneven filling of the orbitals or slight distortion can give a site a gradient or an asymmetry that the structure's symmetry forbids. Where it makes a site's atoms differ, the largest is given. An NQR line leaves out the hyperfine field of that order, which would split it.", "The remaining notes are on the crystal's structure and ground state.", "A partly filled 5f shell has several states in r²SCAN, and a calculation can end in one that is up to 0.1 eV per atom above the lowest, with another gap and another ranking of the magnetic orders. An order of the 5f electrons can distort a crystal far more here than it really does: in our tests it strained a cubic one by 3.5%.", "The ground state's moments on neptunium are the spins alone, without the orbital moments that spin–orbit coupling brings. The real moments on neptunium, and their order, may be quite different, or they may vanish.", "r²SCAN puts the filled 5f levels of neptunium too high and the empty ones too low, so the real gap may be much wider than r²SCAN's.", "r²SCAN can choose the wrong magnetic order, or give one to a crystal that really has none."], "caution": "Some of these results are doubtful; see the notes after them.", "structure": {"cell": {"a": 6.578, "b": 6.579, "c": 6.815, "alpha": 71.11, "beta": 81.15, "gamma": 60.97}, "sites": [["Li", "1a", 0, 0, 0], ["Li", "2i", 0.3245, 0.3501, 0.0019], ["Np", "1g", 0, 0.5, 0.5], ["V", "2i", 0.3448, 0.8443, 0.4995], ["Se", "2i", 0.0027, 0.7754, 0.7364], ["Se", "2i", 0.3525, 0.0649, 0.7475], ["Se", "2i", 0.3546, 0.5809, 0.2656]], "relaxed_in": "r²SCAN", "starting_structure": "a calculated one from the Alexandria database"}, "values": {"sites": {"Li1": {"Vzz_1e21_V_per_m2": -0.068, "asymmetry": 0.24, "isotope": "7Li", "quadrupole_coupling_size_MHz": 0.066, "highest_NQR_line_MHz": 0.033}, "Li2": {"Vzz_1e21_V_per_m2": 0.034, "asymmetry": 0.04, "isotope": "7Li", "quadrupole_coupling_size_MHz": 0.033, "highest_NQR_line_MHz": 0.016}, "Np": {"Vzz_1e21_V_per_m2": null}, "V": {"Vzz_1e21_V_per_m2": -4.24, "asymmetry": 0.7, "Vzz_axis": "towards a neighbouring Se", "isotope": "51V", "quadrupole_coupling_size_MHz": 5.33, "highest_NQR_line_MHz": 1.08}, "Se1": {"Vzz_1e21_V_per_m2": -7.35, "asymmetry": 0.48}, "Se2": {"Vzz_1e21_V_per_m2": -7.79, "asymmetry": 0.35}, "Se3": {"Vzz_1e21_V_per_m2": -7.24, "asymmetry": 0.5}}}, "ground_state": {"method": "r²SCAN", "program": "dft", "energy_above_hull_meV_per_atom": 0, "magnetic_order": "ferromagnetic", "kind_of_order_is_decided_in_this_method": false}, "notes_on_the_results": {"notes": ["In 10²¹ V/m², Vzz comes out as +6.34 (asymmetry 0.84) at Np. That isn't given as a value, since the f shell may be partly filled, and this calculation can't be relied on for which of its orbitals are filled.", "By Löwdin's projections, V's d orbitals hold 3.67 electrons, and dxy + dx²−y² − (dxz + dyz)/2 − dz² is −0.29, with z along the axis of Vzz. These counts move charge from anions to cations, so they compare only between sites with like neighbours, and to about 0.03 electron. A positive imbalance makes Vzz more positive, but uneven p orbitals, which aren't counted, often outweigh it.", "Where the asymmetry is near 1, Vzz's sign and axis say little.", "The remaining notes are on the crystal's structure and ground state.", "The crystal's relaxation began in space group C2/m with 12 atoms in the primitive cell, and didn't keep that symmetry.", "The magnetic order is undecided, since an order that lay near or below parallel spins in rougher runs has no final run on this structure."]}, "run_times": {"this_property": ["r²SCAN single point with electric field gradients (24 atoms, 96 k-points, spin-polarised): 6.0 min on 32 vCPUs (AMD EPYC).", "r²SCAN single point (24 atoms, 96 k-points, spin-polarised): 7.9 min on 32 vCPUs (Intel Xeon).", "Together these used 7.4 vCPU-hours."]}}